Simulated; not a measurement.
{"formula": "ZrSnO4", "space_group": "C2/c", "property": "phonon spectrum", "method": {"name": "harmonic phonons by finite displacements in r²SCAN", "program": "The DFT code for the forces and phonopy 4.13 for the interpolation, with our own scripts for the force constants and sums", "known_error": "In our tests of r²SCAN on insulators without moments, the highest optical frequency at Γ, without any longitudinal shift, was typically 1.3% from the measured one (91 crystals) and the entropy at 298 K 1.2% (62), with nine in ten within about 6 and 4%, but one soft polar mode was 30% too low."}, "notes": ["The force constants are from frozen waves at 6 distinct wavevectors, on a superlattice that is at least 10 Å across.", "The LO–TO splitting is from Born charges and ε∞ found by perturbation theory with r²SCAN.", "The sums over the modes are given whether or not the crystal survives to each temperature, and leave out anharmonicity and thermal expansion.", "An instability between the calculated wavevectors could be missed, as could a weak one to a uniform strain.", "The Debye temperature is that of a Debye spectrum with the same mean frequency, and can lie far from the usual one, which rests on the sound waves.", "The dispersion's lines are in the reciprocal axes of the conventional cell, and run from Γ up to the wave that doubles the primitive cell. A point with * is interpolated, which is least sure for the lowest branches, and can make a real mode imaginary. At ζ = 0 the longitudinal modes have their shift for that direction.", "Wavevectors q are in the reciprocal axes of the conventional cell. After ≡ comes the shortest equivalent one.", "The values leave out spin–orbit coupling.", "The remaining notes are on the crystal's structure and ground state.", "The gap in r²SCAN is typically 20 to 30% too narrow, by our tests."], "caution": "The crystal's structure or ground state is in some doubt; see the notes after the results.", "structure": {"cell": {"a": 6.844, "b": 10.61, "c": 5.061, "beta": 131.5}, "sites": [["Zr", "4e", 0, 0.1366, 0.25], ["Sn", "4e", 0, 0.5978, 0.25], ["O", "8f", 0.1783, 0.2851, 0.6601], ["O", "8f", 0.2432, 0.031, 0.7441]], "relaxed_in": "r²SCAN", "starting_structure": "a calculated one from the Alexandria database"}, "values": {"has_imaginary_modes": false, "highest_frequency_cm-1": 745, "optical_frequencies_at_gamma_cm-1": [136, 141, 159, 162, 165, 181, 206, 231, 234, 250, 268, 269, 272, 281, 307, 340, 341, 395, 400, 405, 425, 437, 500, 502, 540, 590, 612, 618, 645, 669, 673, 700, 728], "frequencies_at_zone_boundary_cm-1": {"q = (1, 0, 0) ≡ (0, 1, 0)": [68, 84, 116, 125, 126, 155, 177, 184, 191, 200, 201, 202, 226, 248, 257, 266, 293, 310, 370, 378, 407, 408, 432, 463, 482, 485, 517, 583, 596, 602, 629, 674, 678, 696, 701, 728], "q = (1/2, 1/2, 1/2)": [80, 109, 123, 145, 156, 169, 173, 196, 209, 225, 235, 240, 252, 258, 280, 295, 295, 325, 345, 358, 373, 398, 423, 442, 489, 514, 525, 557, 597, 601, 617, 638, 673, 690, 724, 744], "q = (1, 0, 1/2)": [105, 105, 139, 139, 143, 143, 185, 185, 213, 213, 251, 251, 270, 270, 295, 295, 324, 324, 340, 340, 438, 438, 449, 449, 510, 510, 520, 520, 589, 589, 620, 620, 676, 676, 725, 725], "q = (1/2, 1/2, 0)": [108, 111, 115, 133, 159, 162, 165, 207, 212, 222, 227, 243, 244, 249, 278, 299, 315, 336, 347, 370, 387, 395, 406, 434, 495, 496, 522, 554, 590, 616, 644, 653, 682, 683, 724, 725], "q = (0, 0, 1/2)": [112, 112, 129, 129, 152, 152, 170, 170, 224, 224, 266, 266, 279, 279, 325, 325, 329, 329, 358, 358, 384, 384, 468, 468, 482, 482, 545, 545, 590, 590, 609, 609, 688, 688, 720, 720]}, "dispersion_cm-1": {"(ζ, 0, 0)": {"ζ = 0": [0, 0, 0, 136, 141, 162, 165, 172, 206, 215, 231, 250, 268, 269, 271, 272, 281, 307, 340, 341, 395, 400, 412, 437, 479, 500, 540, 577, 612, 618, 645, 669, 673, 700, 708, 728], "ζ = 1/2*": [102, 108, 116, 122, 157, 180, 180, 187, 216, 224, 225, 237, 242, 256, 268, 303, 319, 334, 338, 367, 377, 393, 430, 449, 477, 503, 517, 555, 589, 616, 637, 659, 679, 694, 715, 729], "ζ = 1": [68, 84, 116, 125, 126, 155, 177, 184, 191, 200, 201, 202, 226, 248, 257, 266, 293, 310, 370, 378, 407, 408, 432, 463, 482, 485, 517, 583, 596, 602, 629, 674, 678, 696, 701, 728]}, "(0, ζ, 0)": {"ζ = 0": [0, 0, 0, 136, 141, 159, 162, 165, 181, 206, 231, 234, 250, 269, 272, 281, 307, 324, 340, 341, 400, 405, 425, 437, 500, 502, 540, 588, 590, 612, 618, 669, 669, 700, 700, 728], "ζ = 1/2*": [47, 53, 95, 127, 146, 147, 158, 169, 184, 211, 213, 217, 243, 256, 272, 276, 304, 319, 355, 376, 383, 406, 416, 455, 485, 515, 520, 586, 596, 602, 626, 672, 674, 698, 700, 729], "ζ = 1": [68, 84, 116, 125, 126, 155, 177, 184, 191, 200, 201, 202, 226, 248, 257, 266, 293, 310, 370, 378, 407, 408, 432, 463, 482, 485, 517, 583, 596, 602, 629, 674, 678, 696, 701, 728]}, "(0, 0, ζ)": {"ζ = 0": [0, 0, 0, 136, 141, 162, 165, 179, 189, 206, 231, 250, 268, 269, 272, 273, 307, 310, 340, 341, 395, 400, 405, 437, 450, 500, 540, 581, 612, 618, 645, 669, 673, 700, 714, 728], "ζ = 1/4*": [72, 82, 128, 128, 162, 164, 169, 175, 213, 218, 232, 254, 264, 281, 290, 314, 323, 325, 342, 346, 385, 394, 430, 446, 460, 488, 538, 582, 584, 612, 612, 646, 691, 699, 711, 732], "ζ = 1/2": [112, 112, 129, 129, 152, 152, 170, 170, 224, 224, 266, 266, 279, 279, 325, 325, 329, 329, 358, 358, 384, 384, 468, 468, 482, 482, 545, 545, 590, 590, 609, 609, 688, 688, 720, 720]}}, "density_of_states": {"bin_width_cm-1": 40, "percent_of_modes": [0, 1, 5, 10, 8, 8, 9, 7, 6, 5, 6, 4, 6, 4, 4, 6, 4, 5, 4]}, "mean_frequency_cm-1": 374, "mean_frequency_by_element_cm-1": {"Zr": 215, "Sn": 209, "O": 456}, "debye_temperature_of_the_mean_frequency_K": 718, "widest_gap_cm-1": 0, "zero_point_energy_meV_per_atom": 69.6, "vibrational_free_energy_meV_per_atom": {"50 K": 70, "100 K": 68, "200 K": 61, "298 K": 46, "600 K": -35, "1000 K": -197}, "vibrational_entropy_J_per_K_mol_atoms": {"50 K": 0.8, "100 K": 3.8, "200 K": 11.2, "298 K": 17.8, "600 K": 32.6, "1000 K": 44.7}, "isochoric_heat_capacity_J_per_K_mol_atoms": {"50 K": 2.1, "100 K": 7.0, "200 K": 14.6, "298 K": 18.7, "600 K": 23.0, "1000 K": 24.2}, "isochoric_specific_heat_at_298_K_J_per_g_K": 0.41, "mean_on_site_force_constant_N_per_m": {"Zr": 309, "Sn": 417, "O": 224}, "rms_displacement_along_one_axis_at_298_K_Å": {"Zr": 0.059, "Sn": 0.056, "O": 0.074}, "rms_displacement_along_one_axis_at_0_K_Å": {"Zr": 0.033, "Sn": 0.03, "O": 0.053}, "rms_displacement_by_axis_at_298_K_Å": {"Zr": {"a": 0.06, "b": 0.058, "c": 0.061}, "Sn": {"a": 0.053, "b": 0.06, "c": 0.05}, "O": {"a": 0.074, "b": 0.072, "c": 0.076}}}, "ground_state": {"method": "r²SCAN", "program": "dft", "energy_above_hull_meV_per_atom": 67, "magnetic_order": "none"}, "notes_on_the_results": {"notes": ["The optical frequencies at Γ are without the shift of the longitudinal modes, which takes none above the highest.", "The zone's boundary is listed only where a wave doubles the cell. The softest mode there has 43% of its kinetic energy on Zr, 37% on Sn and 20% on O, and moves the atoms mostly along a.", "The spectrum has no gap wider than 6 cm⁻¹.", "The remaining notes are on the crystal's structure and ground state.", "Another structure of this formula, one from Alexandria in space group Cmmm, lies 26 meV per atom below the crystal."]}, "run_times": {"this_property": ["r²SCAN single point, 21 runs (12 atoms, 96 k-points): 10 to 18 s each on 4 vCPUs (AMD EPYC), summing to 5.3 min.", "r²SCAN single point, 64 runs (24 atoms, 48 k-points): 7 to 13 s each on 16 vCPUs (AMD EPYC), summing to 11 min.", "r²SCAN DFPT permittivity and Born charges with their ground state (12 atoms, 75 k-points, further k-points of its own for the field's response): 10 s on 16 vCPUs (AMD EPYC).", "phonopy, phonon spectrum and thermal properties from given force constants (12 atoms): 5 s on 4 vCPUs (AMD EPYC).", "phonopy, phonon density of states from given force constants (12 atoms): 3 s on 4 vCPUs (AMD EPYC).", "phonopy, phonon dispersion from given force constants (12 atoms): 1 s on 4 vCPUs (AMD EPYC).", "Together these used 3.3 vCPU-hours."]}}